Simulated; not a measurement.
{"formula": "SbTeI", "space_group": "C2/m", "property": "large polarons", "method": {"name": "r²SCAN+rVV10, by Fröhlich's model and Feynman's solution of it, from the band masses, the Born charges and the vibrations at Γ, with the response to a field in r²SCAN", "program": "dft", "known_error": "In our tests on six simple semiconductors and halides, the electrons' coupling lay within 20% of the value that follows from measurements in five (listed by Devreese, arXiv:cond-mat/0004497) and was half of it in CuCl (whose measured phonon we took from memory), and holes, edges of d or f bands and compounds of Pb, Bi or Po weren't tested."}, "notes": ["Spin–orbit coupling is left out. Where an edge is made of the levels of Sb or Te or I, other than s levels, it can change that carrier's mass severalfold, and the other values change with the mass.", "Masses are in electron masses, at the polar phonons' energy from each band edge, and α is the Fröhlich coupling. The model leaves out short-range forces, which can trap a carrier whatever its α.", "Here k is in the reciprocal vectors of the cell that is given.", "The remaining notes are on the crystal's structure and ground state.", "With spin–orbit coupling a gap in r²SCAN+rVV10 is usually too narrow, so it needn't be nearer the real one than the gap without."], "caution": "Some of these results are doubtful; see the notes after them.", "values": {"electron_frohlich_coupling": 1.07, "electron_polaron_binding_meV": 14, "electron_polaron_mass_m_e": 0.32, "hole_frohlich_coupling": 1.56, "hole_polaron_binding_meV": 20, "hole_polaron_mass_m_e": 0.77, "mean_longitudinal_polar_phonon_meV": 13}, "structure": {"cell": {"a": 13.865, "b": 4.251, "c": 9.355, "beta": 129.02}, "sites": [["Sb", "4i", 0.1322, 0, 0.2554], ["Te", "4i", 0.1761, 0, 0.5955], ["I", "4i", 0.4193, 0, 0.1359]], "relaxed_in": "r²SCAN+rVV10", "starting_structure": "a measured one from the Crystallography Open Database"}, "ground_state": {"method": "r²SCAN+rVV10", "program": "dft", "energy_above_hull_meV_per_atom": 0, "magnetic_order": "none"}, "notes_on_the_results": {"notes": ["ε∞ is 10.86 and ε₀ is 43.1, and 1/ε∞ − 1/ε₀, as a mean over directions, is 0.0620. The longitudinal polar modes that screen most lie between 9 and 20 meV.", "Electrons, at a point near k = (0.27, 0, 0.38): the conductivity mass is 0.25, and α uses ⟨√m⟩² = 0.28. Summed over the polar modes, α is 1.07, and with a mean phonon of 13 meV the length √(ħ/2mω) is 32.6 Å. The polaron is bound by 13.9 meV, and its mass is 0.32. With the band's anisotropy, the coupling is taken to add to the polaron's mass as α = 1.22 would in a round band. By direction and band, the masses run from about 0.17 to 0.77 or more, so one mass stands for them only roughly.", "Holes, at a point near k = (0, 0.15, 0): the conductivity mass is 0.57, and α uses ⟨√m⟩² = 0.58. Summed over the polar modes, α is 1.56, and with a mean phonon of 13 meV the length √(ħ/2mω) is 22.5 Å. The polaron is bound by 20.4 meV, and its mass is 0.77.", "With so narrow a calculated gap, ε∞ and a light band's mass can be far off, and the polarons' values with them.", "The remaining notes are on the crystal's structure and ground state.", "At its size, the gap in r²SCAN+rVV10 is typically 20 to 40% too narrow, by our tests, and can be under half the real one."]}, "run_times": {"this_property": ["r²SCAN+rVV10 finite-difference Γ-point phonons with their ground state, 2 runs (6 atoms): 20 s (120 k-points) and 3.0 min (432 k-points) on 16 vCPUs.", "r²SCAN DFPT permittivity and Born charges with their ground state (6 atoms, 120 k-points, further k-points of its own for the field's response): 60 s on 16 vCPUs (AMD EPYC).", "r²SCAN+rVV10 single point with band energies, 2 runs (6 atoms, 120 k-points, bands at 197 k-points): 8 to 9 s each on 16 vCPUs (Intel Xeon).", "r²SCAN+rVV10 single point with band energies, 4 runs (6 atoms, 120 k-points): from 7 s to 10 s (both of those: bands at 1 k-point) on 4 vCPUs (Intel Xeon), summing to 33 s.", "Together these used 77 vCPU-minutes."]}}